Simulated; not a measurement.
{"formula": "ZrTa5C6", "space_group": "C2/m", "property": "Bader charges", "method": {"name": "r²SCAN, with Bader's analysis of the density", "program": "our DFT code", "known_error": "In our tests on over 100 crystals, our DFT code's and VASP's mean charges of an element differed by 0.01 e in the median, and by about 0.3 e at most, in perchlorates, where our DFT code's match a calculation with all the electrons."}, "notes": ["A Bader charge is not an oxidation state: in a salt it's usually smaller, and in an alloy it also counts how the atoms share the space.", "Our own script averages the atoms' charges, and gives any maximum of the density on a bond between two like atoms of a non-metal or metalloid to those atoms.", "Electrons between the atoms, as in an electride, count as an atom's unless the density has a maximum there.", "The values leave out spin–orbit coupling."], "structure": {"cell": {"a": 5.508, "b": 9.543, "c": 5.509, "beta": 109.46}, "sites": [["Zr", "2a", 0, 0, 0], ["Ta", "2d", 0, 0.5, 0.5], ["Ta", "4g", 0, 0.3332, 0], ["Ta", "4h", 0, 0.1657, 0.5], ["C", "4i", 0.2552, 0, 0.7479], ["C", "8j", 0.2454, 0.3304, 0.7447]], "relaxed_in": "r²SCAN", "starting_structure": "a calculated one from the Alexandria database"}, "values": {"mean_charges_e": {"Zr": 1.96, "Ta": 2.01, "C": -2.0}, "mean_basin_volumes_Å3": {"Zr": 10.6, "Ta": 10.9, "C": 11.9}}, "ground_state": {"method": "r²SCAN", "program": "our DFT code", "energy_above_hull_meV_per_atom": 1, "magnetic_order": "none"}, "run_times": {"this_property": ["Our DFT code, r²SCAN single point with Bader charges (12 atoms, 9×9×9 k-mesh): 14 s on 16 vCPUs (AMD EPYC)."]}}